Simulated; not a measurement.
{"formula": "GeO2", "space_group": "Fddd", "property": "orbital make-up of the electronic states", "method": {"name": "r²SCAN, with Löwdin's projections of the states", "program": "our DFT code", "known_error": "In our tests on 61 crystals, our DFT code and VASP agreed within 0.05 eV on a centre and 1 point on a share nine times in ten, but another choice of orbitals often changes a share by 10 to 60% of itself, and typically moves a centre by 0.1 eV, or by 0.3 for an early metal's d and 0.7 for a metal's p."}, "notes": ["Our DFT code projects the states on free atoms' orbitals, made orthogonal by Löwdin's method, and our own script averages over energy, so counts and shares are approximate.", "A shell's centre is the mean energy of the middle 80% of its filled states, over all its element's atoms, and its marks are the means around their 10% and 90% points. Its count includes its share of the bonds, so a formally empty shell has one too.", "What a shell has below the lowest energy that is counted, as in the 2s bands of N, O and F, is left out, so its count can be short.", "Energies are from the valence-band top, and states are counted down to −12 eV, or −17 for Ge 4s. A shell may have gaps between its marks, so its centre is a mean and needn't be a level. Weight in a distant band can pull a mark far out, and the centre too.", "The shares of the highest filled and the lowest empty state are means over any states that are degenerate with them. Those within 0.3 eV can differ, since a flatter band nearby can outweigh that state.", "The rest of the states lies in shells that aren't named, such as most elements' outer s, or in no orbital, as between the atoms.", "The remaining notes are on the crystal's structure and ground state.", "The gap in r²SCAN is typically 20 to 30% too narrow, by our tests."], "values": {"filled_shells": {"Ge 4s": {"electrons_per_atom": 0.5, "centre_eV": -7.58, "lower_mark_eV": -9.0, "upper_mark_eV": -4.7}, "Ge 4p": {"electrons_per_atom": 0.9, "centre_eV": -3.87, "lower_mark_eV": -6.4, "upper_mark_eV": -1.4}, "O 2p": {"electrons_per_atom": 5.1, "centre_eV": -1.87, "lower_mark_eV": -6.1, "upper_mark_eV": -0.2}}, "shares_within_0.3_eV_of_the_valence_band_top_percent": {"O 2p": 98, "the rest": 1}, "shares_within_0.3_eV_of_the_conduction_band_bottom_percent": {"Ge 4s": 61, "O 2p": 12, "Ge 4p": 3, "the rest": 24}, "shares_of_the_highest_filled_state_percent": {"O 2p": 99, "the rest": 1}, "shares_of_the_lowest_empty_state_percent": {"Ge 4s": 64, "O 2p": 11, "the rest": 25}}, "structure": {"origin_choice": 2, "cell": {"a": 5.011, "b": 10.126, "c": 15.543}, "sites": [["Ge", "16g", 0.125, 0.125, 0.3126], ["O", "16c", 1, 0, 0], ["O", "16f", 0.125, 0.4465, 0.125]], "relaxed_in": "r²SCAN", "starting_structure": "a calculated one from the Alexandria database"}, "ground_state": {"method": "r²SCAN", "program": "our DFT code", "energy_above_hull_meV_per_atom": 132, "magnetic_order": "none"}, "notes_on_the_results": {"notes": ["The remaining notes are on the crystal's structure and ground state.", "The crystal lies 132 meV per atom above another structure of this formula, one from the Materials Project in space group P4_2/mnm."]}, "run_times": {"this_property": ["Our DFT code, r²SCAN single point with density of states (12 atoms, 6×6×6 k-mesh, 13×13×13 k-mesh for the density of states): 37 s on 16 vCPUs (Intel Xeon)."]}}